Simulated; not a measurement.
{"formula": "UNp3N4", "space_group": "I4/mmm", "property": "relaxed structure and formation energy", "method": {"name": "r²SCAN", "program": "dft", "known_error": "On compounds of Pa to Cm in our tests, with or without rVV10, it missed over 50 measured formation enthalpies by 0.07 to 0.08 eV per atom and 147 volumes by 2.2% on average."}, "notes": ["A learned potential took the relaxation's first steps, and DFT finished it. No distortion of lower symmetry was looked for, except any that an order of spins or orbitals brings, so the crystal may be unstable against one.", "The values with spin–orbit coupling rest on a further run, with no atom moved and the spins started along c. All the others leave it out. With Pa to Cm we haven't tested the coupling's effect on the formation energy against measurement, and it can differ much between functionals and between programs.", "The hull is built from a list of measured and predicted phases of these elements, in the same method. Most of those were relaxed by a learned potential and then loosely by DFT, which in a few left the potential's cell as it was.", "In our tests the cohesive energies of Th to Cm missed by up to 1 eV per atom.", "The states at the Fermi level are averaged over about 0.1 eV.", "A label such as Np1 counts that element's sites, in the structure's order.", "Our list of phases has no other structure of this formula, so none was compared.", "A partly filled 5f shell has several states in r²SCAN, and a calculation can end in one that is up to 0.1 eV per atom above the lowest, with another gap and another ranking of the magnetic orders. In our tests, r²SCAN's volumes for metals with moments on uranium, plutonium or americium ran from 6% too small to 15% too large. In our tests against measurement, r²SCAN bound U₂N₃ too strongly, by 0.12 to 0.15 eV per atom, though it had UN's formation energy right.", "The moments on uranium and neptunium are the spins alone, without the orbital moment, which opposes the spin and is usually as large or larger. The real moments on uranium and neptunium, and their order, may be quite different, and in many such metals they vanish.", "Uranium and neptunium have no stable isotopes, so this crystal is radioactive.", "DFT can miss strong correlation in the 5f bands of uranium and neptunium, so the real states at the Fermi level may be quite different.", "r²SCAN can give a metal moments that are too large, or that the real one lacks, and can choose the wrong order."], "caution": "Some of these results are doubtful; see the notes after them.", "values": {"formation_energy_eV_per_atom": -1.557, "energy_above_hull_meV_per_atom": 3, "cohesive_energy_eV_per_atom": 6.27, "band_gap_eV": 0.0, "states_at_fermi_level_per_eV_per_atom": 0.66, "unenhanced_sommerfeld_coefficient_mJ_per_K2_per_mol_of_atoms": 1.57, "density_g_per_cm3": 14.02, "volume_Å3_per_atom": 14.88, "magnetic_order": "antiferromagnetic", "kind_of_order_is_decided_in_this_method": true, "net_moment_μB_per_formula_unit": 0.0, "formation_energy_with_spin_orbit_eV_per_atom": -1.578, "band_gap_with_spin_orbit_eV": 0.0, "states_at_fermi_level_with_spin_orbit_per_eV_per_atom": 0.98, "dimensions_of_bonding": 3, "is_polar": false, "nearest_neighbours_Å": {"U–N": 2.4, "Np–N": 2.46}, "neighbours": {"U": "6 N (2 at 2.40 and 4 at 2.46 Å) and 12 Np at 3.48 Å [UN₆ octahedron]", "Np1": "6 N (4 at 2.46 and 2 at 2.52 Å), 8 Np at 3.48 Å and 4 U at 3.48 Å [NpN₆ octahedron]", "Np2": "6 N at 2.46 Å, 4 U at 3.48 Å and 8 Np at 3.48 Å [NpN₆ octahedron]", "N1": "4 Np at 2.46 Å and 2 U at 2.46 Å", "N2": "1 U at 2.40 Å and 5 Np (4 at 2.46 and 1 at 2.52 Å)"}, "lowest_mixture_of_other_formulas": [{"formula": "UNp5N6", "space_group": "C2/m", "share_of_atoms": 0.75, "formation_energy_eV_per_atom": -1.564, "structure_is_from": "Alexandria"}, {"formula": "UNpN2", "space_group": "R-3m", "share_of_atoms": 0.25, "formation_energy_eV_per_atom": -1.55, "structure_is_by_analogy": true}], "energy_above_that_mixture_meV_per_atom": 3}, "structure": {"cell": {"a": 4.921, "c": 9.834}, "sites": [["U", "2a", 0, 0, 0], ["Np", "2b", 0, 0, 0.5], ["Np", "4d", 0, 0.5, 0.25], ["N", "4c", 0, 0.5, 0], ["N", "4e", 0, 0, 0.2441]], "relaxed_in": "r²SCAN", "before_relaxation": {"source": "a guess, made by putting other elements into another crystal's structure, and relaxing or resizing it with learned potentials", "space_group": "I4/mmm", "cell": {"a": 4.949, "c": 9.888}, "sites": [["U", "2a", 0, 0, 0], ["Np", "2b", 0, 0, 0.5], ["Np", "4d", 0, 0.5, 0.25], ["N", "4c", 0, 0.5, 0], ["N", "4e", 0, 0, 0.2456]]}}, "notes_on_the_results": {"notes": ["Through its 6 N, U shares edges with 12 Np, and corners with 4 U (U–N–U 180°) and 2 Np. Through its 6 N, Np1 shares edges with 4 U and 8 Np, and corners with 2 U and 4 Np (Np–N–Np 180°). Through its 6 N, Np2 shares edges with 4 U and 8 Np, and corners with 6 Np (Np–N–Np 177 to 180°).", "The formation energy is relative to α-U, α-Np and N₂ molecules.", "The relaxed crystal is itself among the listed phases, one built by analogy with a form of Ca₃UN₄.", "In its magnetic order, a distortion strains the crystal by up to 0.7% and shifts atoms by up to 0.01 Å, which is averaged out in the structure that is given.", "Spin–orbit coupling's change in the states at the Fermi level is so large that it may come from a sharp peak in the density of states, and is then unreliable."]}, "run_times": {"relaxation_and_ground_state": ["The learned potential PET-OMat, first guess at the structure, which DFT may not use (8 atoms): 8 s on 4 vCPUs (Intel Xeon).", "r²SCAN single point, 13 runs: from 27 s (8 atoms, 245 k-points, light settings) to 2.7 min (8 atoms, 800 k-points, spin-polarised) on 4 vCPUs (Intel Xeon), summing to 19 min.", "r²SCAN single point, 9 runs (16 atoms, spin-polarised): from 37 s (128 k-points, light settings) to 6.5 min (432 k-points) on 16 vCPUs (Intel Xeon), summing to 19 min.", "r²SCAN relaxation, 3 runs (spin-polarised): from 77 s (8 atoms, 864 k-points, 4 steps) to 11 min (16 atoms, 180 k-points, 7 steps) on 16 vCPUs (Intel Xeon), summing to 14 min.", "r²SCAN single point with band energies (16 atoms, 432 k-points, bands at 303 k-points, spin-polarised): 11 min on 16 vCPUs (Intel Xeon).", "r²SCAN single point with density of states (16 atoms, 90 k-points, 720-point k-mesh for the density of states, spin-polarised): 4.5 min on 16 vCPUs (Intel Xeon).", "r²SCAN+SOC single point with density of states (16 atoms, 90 k-points, 720-point k-mesh for the density of states): 30 min on 16 vCPUs (Intel Xeon).", "Together these used 22 vCPU-hours."]}}